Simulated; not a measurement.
{"formula": "YCd4O(BO3)3", "space_group": "Cm", "property": "relaxed structure and ground state", "method": {"name": "PBEsol", "program": "VASP 6.6.1", "in_general": "The crystal is relaxed with density functional theory in VASP, a plane-wave PAW code, using PBEsol, a GGA functional, with spin. DFT starts from a learned potential's guess (PET-MAD or PET-OMat) where that lies near the starting structure, and from the starting structure too where the guess goes far. A few collinear magnetic orders are tried wherever a moment survives, and the relaxation keeps the starting symmetry unless such an order lowers it. All this is at 0 K, for perfectly ordered crystals, without zero-point energy, spin–orbit coupling, a Hubbard U or long-range dispersion forces. VASP gives the energies, forces and stresses, and our own optimiser moves the atoms and the cell, with the stress corrected for the finite cutoff."}, "values": {"volume_Å3_per_atom": 11.78, "density_g_per_cm3": 5.73, "formation_energy_eV_per_atom": -2.067, "band_gap_eV": 2.05, "least_direct_gap_eV": 2.2, "magnetic_order": "none"}, "structure": {"cell": {"a": 7.892, "b": 15.659, "c": 3.483, "beta": 99.88}, "sites": [["Y", "2a", 0.0004, 0, -0.008], ["Cd", "4b", 0.1407, 0.3882, 0.3356], ["Cd", "4b", 0.2615, 0.1842, 0.6301], ["B", "2a", 0.3688, 0, 0.7058], ["B", "4b", 0.4523, 0.3038, 0.0868], ["O", "2a", 0.1938, 0, 0.579], ["O", "2a", 0.8236, 0, 0.4212], ["O", "4b", 0.0892, 0.141, 0.0656], ["O", "4b", 0.2895, 0.3235, 0.8921], ["O", "4b", 0.4557, 0.0769, 0.7687], ["O", "4b", 0.4783, 0.2327, 0.3204]], "relaxed_in": "PBEsol", "starting_structure": "a measured one from the Crystallography Open Database", "before_relaxation": {"space_group": "Cm", "cell": {"a": 7.963, "b": 15.793, "c": 3.471, "beta": 100.09}, "sites": [["Y", "2a", 0, 0, 0], ["Cd", "4b", 0.1462, 0.388, 0.3361], ["Cd", "4b", 0.2625, 0.1785, 0.6401], ["B", "2a", 0.374, 0, 0.7052], ["B", "4b", 0.449, 0.302, 0.0752], ["O", "2a", 0.2026, 0, 0.5902], ["O", "2a", 0.8226, 0, 0.4242], ["O", "4b", 0.0844, 0.1422, 0.0782], ["O", "4b", 0.2881, 0.3209, 0.8862], ["O", "4b", 0.4615, 0.0763, 0.7642], ["O", "4b", 0.4723, 0.2302, 0.3012]]}}, "measured": ["Measured at an unlisted temperature: a = 7.963 Å, b = 15.793 Å, c = 3.471 Å and β = 100.09° (Zou et al., Journal of Materials Chemistry, 2012; COD 7208620). The relaxed volume is 1.3% smaller. In the measured cell, the relaxed fractional coordinates put every atom within 0.10 Å of its measured place."], "notes_on_the_results": {"notes": ["Relaxed YCd₄O(BO₃)₃: space group Cm, 18 atoms in the primitive cell, 11.78 Å³ per atom, 5.73 g/cm³", "Neighbours: Y has 6 O at 2.21 to 2.33 Å [YO₆ octahedron, angles 76 to 103°]. Cd1 has 6 O at 2.26 to 2.34 Å [CdO₆ octahedron, angles 78 to 103°]. Cd2 has 7 O (5 at 2.27 to 2.36 and 2 at 2.65 to 2.81 Å) [1 more O at 2.93 Å]. B1 and B2 have 3 O at 1.37 to 1.40 Å. O1 has 1 B at 1.38 Å and 2 Y at 2.27 and 2.33 Å. O2 has 2 Y at 2.21 and 2.22 Å and 2 Cd at 2.26 Å. O3 has 1 B at 1.40 Å, 2 Cd at 2.29 and 2.31 Å and 1 Y at 2.32 Å. O4 and O5 have 1 B at 1.38 Å and 3 Cd at 2.27 to 2.36 Å. O6 has 1 B at 1.37 Å and 4 Cd (2 at 2.28 to 2.30 and 2 at 2.65 to 2.81 Å). The shortest Cd–B distance is 2.73 Å, Cd–Cd 3.44 Å, Y–Y 3.48 Å and Y–Cd 3.70 Å.", "Formation energy: −2.067 eV per atom, from hcp Y (space group P6_3/mmc), hcp Cd (space group P6_3/mmc), α-rhombohedral B (space group R-3m) and O₂ molecules.", "Magnetism: no moments survive from a start with parallel spins.", "Band gap (PBEsol): 2.05 eV, indirect, from the zone-boundary point k = (0, 1, 0) to Γ. The least direct gap is 2.20 eV, at Γ. Here k is in the reciprocal axes of the conventional cell."]}, "run_times": {"this_calculation": ["VASP, PBEsol single point, 2 runs (18 atoms): 50 s (24 k-points, spin-polarised, light settings) and 59 s (105 k-points) on 32 vCPUs.", "The learned potential PET-OMat, finite-difference Hessian to precondition DFT's relaxation (18 atoms): 11 s on 4 vCPUs (Intel Xeon).", "VASP, PBEsol relaxation (18 atoms, 24 k-points, 6 steps): 2.1 min on 32 vCPUs (AMD EPYC).", "VASP, PBEsol single point with band energies (18 atoms, 48 k-points, bands at 107 k-points): 1.7 min on 32 vCPUs (AMD EPYC).", "Together these used 3.0 vCPU-hours."]}}